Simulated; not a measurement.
{"formula": "CsPbI3", "space_group": "Pnma", "property": "relaxed structure and ground state", "method": {"name": "optB86b-vdW", "program": "VASP 6.6.1", "in_general": "The crystal is relaxed with density functional theory in VASP, a plane-wave PAW code, using optB86b-vdW, a nonlocal van der Waals functional, with spin. DFT starts from a learned potential's guess (PET-MAD or PET-OMat) where that lies near the starting structure, and from the starting structure too where the guess goes far. A few collinear magnetic orders are tried wherever a moment survives, and the relaxation keeps the starting symmetry unless such an order lowers it. All this is at 0 K, for perfectly ordered crystals, without zero-point energy, spin–orbit coupling or a Hubbard U. VASP gives the energies, forces and stresses, and our own optimiser moves the atoms and the cell, with the stress corrected for the finite cutoff.", "caveats": ["Spin–orbit coupling, which is left out, may narrow this gap. In our tests on 186 insulators with lead, pooled over methods from PBE and r²SCAN to hybrids and G₀W₀, it took 0.3 eV off the gap in the median, and up to 1.4.", "Two forms have this group. This is the yellow one, and the black perovskite is calculated apart."]}, "values": {"volume_Å3_per_atom": 44.31, "density_g_per_cm3": 5.4, "formation_energy_eV_per_atom": -1.066, "band_gap_eV": 2.44, "least_direct_gap_eV": 2.47, "magnetic_order": "none"}, "structure": {"cell": {"a": 10.426, "b": 4.791, "c": 17.739}, "sites": [["Cs", "4c", 0.0829, 0.25, 0.1715], ["Pb", "4c", 0.3397, 0.25, 0.939], ["I", "4c", 0.1994, 0.25, 0.785], ["I", "4c", 0.3397, 0.25, 0.5025], ["I", "4c", 0.4654, 0.25, 0.1144]], "relaxed_in": "optB86b-vdW", "starting_structure": "a measured one from the Crystallography Open Database", "before_relaxation": {"space_group": "Pnma", "cell": {"a": 10.45, "b": 4.796, "c": 17.76}, "sites": [["Cs", "4c", 0.0843, 0.25, 0.1709], ["Pb", "4c", 0.3397, 0.25, 0.938], ["I", "4c", 0.2009, 0.25, 0.7872], ["I", "4c", 0.3367, 0.25, 0.5016], ["I", "4c", 0.4681, 0.25, 0.1145]]}}, "measured": ["Measured at 295 K: a = 10.450 Å, b = 4.796 Å and c = 17.760 Å (Straus et al., Journal of the American Chemical Society, 2019; COD 4127358). The relaxed volume is 0.5% smaller. In the measured cell, the relaxed fractional coordinates put every atom within 0.05 Å of its measured place."], "notes_on_the_results": {"notes": ["Relaxed CsPbI₃: space group Pnma, 20 atoms in the primitive cell, 44.31 Å³ per atom, 5.40 g/cm³", "Neighbours: Cs has 9 I at 3.87 to 4.11 Å. Pb has 6 I at 3.10 to 3.38 Å [PbI₆ octahedron, angles 84 to 95°]. I1 has 1 Pb at 3.10 Å and 4 Cs at 3.87 Å. I2 has 2 Pb at 3.24 Å (95° apart) and 3 Cs (2 at 3.92 and 1 at 3.99 Å). I3 has 3 Pb (2 at 3.28 and 1 at 3.38 Å) and 2 Cs at 3.99 and 4.11 Å.", "Formation energy: −1.066 eV per atom, from bcc Cs (space group Im-3m), fcc Pb (space group Fm-3m) and solid I₂ (space group Cmce).", "Magnetism: no moments survive from a start with parallel spins.", "Band gap (optB86b-vdW): 2.44 eV, indirect, from a point near k = (0, 0.16, 0) to the zone-boundary point k = (0.5, 0, 0.5). The least direct gap is 2.47 eV, at a point near k = (0.39, 0, 0). Spin–orbit coupling, which is left out, may narrow this gap. In our tests on 186 insulators with lead, pooled over methods from PBE and r²SCAN to hybrids and G₀W₀, it took 0.3 eV off the gap in the median, and up to 1.4. Here k is in the reciprocal axes of the conventional cell."]}, "run_times": {"this_calculation": ["VASP, optB86b-vdW single point (20 atoms, 6 k-points, spin-polarised, light settings): 1.7 min on 32 vCPUs (Intel Xeon).", "The learned potential PET-OMat, finite-difference Hessian to precondition DFT's relaxation, 2 runs (20 atoms): 11 to 12 s each on 4 vCPUs (AMD EPYC).", "VASP, optB86b-vdW relaxation, 2 runs (20 atoms): 8.8 min (6 k-points, 4 steps) and 13 min (30 k-points, 3 steps) on 32 vCPUs (Intel Xeon).", "VASP, optB86b-vdW single point with band energies (20 atoms, 12 k-points, bands at 76 k-points): 14 min on 32 vCPUs (Intel Xeon).", "Together these used 20 vCPU-hours."]}}